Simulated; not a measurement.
{"formula": "Mn2HfSe4", "space_group": "P4_122", "property": "magnetocrystalline anisotropy and orbital moments", "method": {"name": "r²SCAN with spin–orbit coupling, in the projected form, by second variation, without the spins' canting", "program": "dft", "known_error": "On insulators with first-row d³ or high-spin d⁵ ions in our tests, it missed the measured anisotropy by up to 0.35 meV per magnetic atom. On eight of those in the DFT code, second variation missed by up to 0.13 meV, which was half of that crystal's measured value, and gave the wrong sign for one with a tiny anisotropy. r²SCAN has no unique form for spins that can tilt. On 60 random magnets with small cells, in the DFT code but with older PAW data and coarser k-meshes, the spin–orbit part in its multicollinear form, which we trust less, differed from the projected form's by a median of 21%, and had the other sign for 6."}, "notes": ["In the calculated order, spins are parallel out to 3.88 Å, and opposed in all of the Mn1–Mn2 pairs at 4.56 Å and in all at 4.60 Å. An element's sites are numbered as they come in the structure. The real crystal's pattern can be another.", "With so heavy an element, second variation can be a third off a self-consistent result.", "The anisotropy is for 0 K, and includes the dipolar energy. We haven't tested the orbital moments against measurements.", "The remaining notes are on the crystal's structure and ground state.", "r²SCAN can choose the wrong magnetic order, or give one to a crystal that really has none."], "caution": "Some of these results are doubtful; see the notes after them.", "values": {"anisotropy_constant_MJ_per_m3": -0.018, "anisotropy_energy_meV_per_magnetic_atom": -0.0092, "easy_plane_at_right_angles_to": "c", "direction_is_clear_of_the_known_error": false, "orbital_moments_μB": {"spins along c": {"Mn1": 0.011, "Mn2": 0.012, "Hf": -0.003}, "spins along a": {"Mn1": 0.012, "Mn2": 0.012, "Hf": -0.003}}}, "structure": {"cell": {"a": 7.827, "c": 10.983}, "sites": [["Mn", "4a", 0, 0.2482, 0], ["Mn", "4c", 0.249, 0.249, 0.375], ["Hf", "4b", 0.5, 0.2378, 0], ["Se", "8d", 0.014, 0.2507, 0.7546], ["Se", "8d", 0.255, 0.4861, 0.9931]], "relaxed_in": "r²SCAN", "starting_structure": "a calculated one from the Alexandria database"}, "ground_state": {"method": "r²SCAN", "program": "dft", "energy_above_hull_meV_per_atom": 42, "magnetic_order": "ferrimagnetic"}, "notes_on_the_results": {"notes": ["Spin–orbit coupling is added to the collinear state by second variation. In r²SCAN the spin moments within atomic spheres are Mn1 4.38, Mn2 −4.23 μB. Without spin–orbit coupling, and on a rough k-mesh, the gap is about 0.5 eV.", "The spins come out lying in the plane at right angles to c. Along c they cost 0.0092 meV per magnetic atom more, so K = −0.0176 MJ/m³, to within about 0.0005 from the k-points and their smearing. K is less than semilocal functionals usually miss by in an insulator, so which direction is easier isn't settled.", "In meV per magnetic atom, the energy along a less that along c is made of −0.0167 from spin–orbit coupling in second variation and +0.0074 from the dipolar fields between the atoms (without a sample's shape). Half the change in each element's spin–orbit energy is Mn −0.0025, Hf −0.0140, Se −0.0006. That splits what two elements cause together equally between them, and would add up to the first part if second order were exact.", "Orbital moments are means over a site's atoms, projected on orthogonalised (Löwdin) atomic orbitals, in second variation, and positive where parallel to the atom's spin.", "The dipolar part is summed over the spin density of the run without spin–orbit coupling. It leaves out each atom's field on itself, taking an atom to be all the points that lie nearest to it. With touching spheres as the atoms, it would be +0.0075 meV per magnetic atom, in place of +0.0074.", "In its projected form, r²SCAN sees the spin density only along the direction that is being tested, so a tilt of the spins away from that direction has no exchange field. Symmetry lets the spins cant when they lie along some of these directions. The projected form leaves out the energy of that canting, which can exceed the whole anisotropy, and reverse its sign. Second variation in the multicollinear form, which includes canting but can also give an ion a false anisotropy, above all one of spin ½, would make the whole energy along a less that along c −0.0099 meV per magnetic atom, in place of −0.0092.", "The finest k-mesh has 256 points, with a smearing of 0.05 eV. The directions are compared by their free energies at that smearing. The PAW data and the cutoff, of 528 eV, are the defaults of the DFT code.", "The remaining notes are on the crystal's structure and ground state.", "Without a U, the gap in r²SCAN of a compound with moments on an open d shell can be several times too narrow."]}, "run_times": {"this_property": ["r²SCAN single point (28 atoms, 32 k-points, spin-polarised): 1.7 min on 16 vCPUs (Intel Xeon).", "NumPy and SciPy, dipolar sum over the spin density: 35 s on 16 vCPUs (Intel Xeon).", "r²SCAN single point with force-theorem magnetic anisotropy, continued from the converged state, 3 runs (28 atoms, 32 k-points, spin-polarised): from 4.2 min to 18 min (256-point k-mesh for the non-self-consistent bands) on 16 vCPUs (Intel Xeon), summing to 35 min.", "Together these used 9.9 vCPU-hours."]}}